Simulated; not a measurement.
{"formula": "Co3InGe2", "space_group": "P6/mmm", "property": "magnetic moments under pressure", "method": {"name": "r²SCAN, from cells of slightly less and more volume with the shape and atoms relaxed, at 0 K", "program": "dft", "known_error": "In our tests of r²SCAN on three strongly magnetic metals, the net moment's fall with pressure was within 12% of the measured one in two of them, but three times too small in YFe₂, and in 29 crystals whose d ln m/d ln V was 1 or more, another meta-GGA found no magnetic order in half, and typically differed by a factor of two in the rest."}, "notes": ["The remaining notes are on the crystal's structure and ground state.", "r²SCAN puts the magnetic metals Cr, Fe and Co too low in energy beside many of their compounds, so one that has been made can seem unstable, most of all where that element is among its competing phases.", "A non-collinear magnetic order, of which none was calculated, may be lower.", "r²SCAN can give a metal moments that are too large, or that the real one lacks, and can choose the wrong order."], "caution": "The crystal's structure or ground state is in some doubt; see the notes after the results.", "structure": {"cell": {"a": 5.175, "c": 3.793}, "sites": [["Co", "3f", 0.5, 0, 0], ["In", "1a", 0, 0, 0], ["Ge", "2d", "1/3", "2/3", 0.5]], "relaxed_in": "r²SCAN", "starting_structure": "a calculated one, made by putting other elements into a structure from the Materials Project or the Crystallography Open Database and relaxing it with the learned potential PET-OMat"}, "values": {"log_moment_slope_with_log_volume": 3.49, "hydrostatic_bulk_modulus_GPa": 133}, "ground_state": {"method": "r²SCAN", "program": "dft", "energy_above_hull_meV_per_atom": 12, "magnetic_order": "antiferromagnetic"}, "notes_on_the_results": {"notes": ["With 2% less and more volume (steps of 0.02 in ln V), and the shape and atoms relaxed, in the same magnetic order, the pressure changes by +2.80 and −2.53 GPa, which is a bulk modulus of 133 GPa. Each 1% of volume changes a by 0.35% and c by 0.31%.", "The integral of the spin density's size, which is 0.56 μB per atom, changes by −7.16% when squeezed and by +6.82% when stretched, so d ln m/d ln V is 3.49.", "The remaining notes are on the crystal's structure and ground state.", "In its magnetic order, a distortion strains the crystal by up to 1.0% and shifts atoms by up to 0.02 Å, which is averaged out in the structure that is given."]}, "run_times": {"this_property": ["r²SCAN relaxation in a fixed cell, 6 runs (12 atoms, 480 k-points, spin-polarised): from 24 s (1 step) to 76 s (3 steps) on 16 vCPUs (Intel Xeon), summing to 3.8 min."]}}